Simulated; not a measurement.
{"formula": "Si3N4", "crystal": "β-Si3N4", "space_group": "P6_3/m", "property": "how much a point defect lowers the lattice thermal conductivity", "of": {"defect": "Sr on Si's site", "site": "6h (0.1754, 0.406, 0.25)", "charge": -2, "unpaired_electrons": 0, "guest's_distance_from_that_site_in_r²SCAN_Å": 2.23, "masses_amu": {"Sr": 87.6, "Si": 28.1}, "1e20_per_cm3_as_percent_of_the_atoms": 0.1}, "series": ["Defects on Si's site in β-Si3N4, at a charge of −2, as scatterers of heat", "Sr on Si's site in β-Si3N4, at each charge, as a scatterer of heat", "Sr on Si's site in different crystals, at a charge of −2, as a scatterer of heat"], "method": {"programs": "VASP 6.6.1 for the forces, phono3py 4.13 for three-phonon scattering and the Boltzmann equation, FourPhonon 1.3 for four-phonon scattering, and our own scripts for the sum over the three lowest branches, isotope scattering (by Tamura's formula), relaxations, force constants and T-matrix", "steps": ["The defect's spin and starting structure were taken from a separate search of ours in VASP, among several structures. By that search's energies in r²SCAN, set against HSE06's band edges, this is its stable charge for Fermi levels from 2.63 to 5.77 eV above the valence-band top, in a gap of 5.77 eV.", "It was relaxed in r²SCAN in supercells of 84 and 210 sites, and from r²SCAN's structure in HSE06 and in PBEsol in 84, each at that method's own lattice constants, in a uniform background charge. Its distances and stretching constants are given for the large supercell in r²SCAN, and for the small one in the other two.", "In each of those, force constants were calculated for the guest and its first neighbours, and for any far-moved or spin-bearing atoms and their neighbours, by moves of ±0.02 Å, with symmetry used for equivalent atoms. In r²SCAN's small supercell that was done for the nearest 24 atoms, out to about the second neighbours, and every method takes the outer ones' part from there. HSE06 and PBEsol take the change from the small supercell to the large one from r²SCAN. Further out, to about 9 Å, the change in the force constants comes from the defect's strain and the pure crystal's third-order constants.", "Each phonon's rate of scattering is the T-matrix's, which holds to all orders for one defect in an endless crystal (after Mingo and others, 2010). It's averaged over the defect's orientations, multiplied by the concentration, and added to the phonon's other rates. A rate that is given for a frequency is a weighted mean over the phonons within about 12% of it, each scaled to it as the fourth power (or within about 20% and as the square, for the pure crystal's). So near a sharp resonance it can be far from the rate at that very frequency. Mass and bonds interfere, so their separate parts don't add up to the whole. A resonance here is a frequency at which one scattering channel's phase shift rises through an odd multiple of π/2, where that channel scatters as strongly as it can. It may be sharp or very broad, and is counted only if the shift goes on by at least 0.1π before it falls back. The shifts are found with the crystal's spectrum smoothed over about 0.2% of its highest frequency, so a resonance that needs a sharper feature of that spectrum, such as a flat band's edge, isn't counted. In 200 tests on coarser grids of frequencies and wavevectors, 96% gave the same result within 3%. In the others the lowest resonance moved by up to 60%, or was found on only one grid.", "The pure crystal was relaxed in each method, at 0 K and with no thermal expansion. HSE06's was relaxed in r²SCAN with the hybrid's change in the forces and stress added, as found in a supercell of 84 atoms.", "Its harmonic force constants come from moving each atom by ±0.02 Å, in r²SCAN in a supercell of 210 atoms. HSE06's and PBEsol's are those, plus the method's own difference from r²SCAN in 84 atoms. Each supercell has one k-point, away from Γ, and a cutoff of 420 eV. The dipoles' long-range part has VASP's Born charges in PBEsol, and the electronic permittivity in r²SCAN from our DFT code. It's multiplied by 1.01 in HSE06 and 0.93 in PBEsol, as fitted to their distant force constants.", "Its third- and fourth-order constants were fitted to the forces in small, randomly shaken supercells, in r²SCAN and in PBEsol. HSE06 has no fit of its own. It takes r²SCAN's, with the third order multiplied by 1.01, the ratio of the two methods' cubic forces in one shaken supercell.", "The conductivity is the lattice's alone, with three-phonon, four-phonon and natural isotope scattering, and is a mean over directions unless one is named. Relaxation times were summed over a mesh of 1,701 wavevectors, except in the three lowest branches, which our own script summed over 6,000 distinct ones that crowd towards Γ. There the three- and four-phonon rates are interpolated, with the three-phonon ones near Γ calculated on meshes two and four times as fine. For longer waves than were calculated, both are taken to fall as the square of the frequency. What the full solution of the Boltzmann equation adds to the relaxation times' result was taken from a mesh of 275 wavevectors, and the tunnelling between branches was added."], "known_error": "This method missed our pass mark against measurements at 300 K. For 11 impurities that give few free carriers, r²SCAN's added thermal resistivity is typically off by a factor of 1.6, either way, where the mark was 1.5. The worst three are off by 2.5 to 3, and the conductivity itself typically by 22%. Of 21 pairs of their samples that differ clearly, 15 are in the right order. A twelfth impurity gave no result. It's much worse for dopants that give free carriers. For five in Si, 3C-SiC and GaN, the measured added resistivity is typically four times r²SCAN's, and can be far more, probably because the carriers' own scattering is left out. So these values aren't those of a crystal with that many free carriers. The change in the force constants is cut off beyond the nearest atoms, in every method alike. Against r²SCAN's own forces for a frozen sound wave, on ten dopants, that put the bonds' part of the scattering off by about 10% in the middle of the acoustic band, and by a typical factor of 1.5 (2.7 at worst) at the lowest frequencies tested, either way. Against published calculations of 12 defects, r²SCAN's added resistivity is within 40% for nine. For three shallow dopants it's about two to four times smaller than theirs, which we haven't explained."}, "results": {"r²SCAN": {"mean_conductivity_at_300_K_without_free_carriers_W_per_m_K": {"pure": 208, "1e17 per cm³": 207, "1e18 per cm³": 199, "1e19 per cm³": 155, "1e20 per cm³": 69.3, "1e21 per cm³": 25.9}, "defects_per_cm3_that_lower_it_by": {"a tenth": 2.7e+18, "half": 3.8e+19}, "with_1e20_defects_per_cm3": {"fall_at_300_K_percent": 67, "added_thermal_resistivity_at_300_K_m_K_per_kW": 9.6, "conductivity_at_300_K_with_part_of_the_scattering_W_per_m_K": {"the change of mass alone": 110, "the change of the bonds alone": 81.7}, "other_conductivities_W_per_m_K": {"across c, at 300 K": {"pure": 143, "with_defects": 55.3}, "along c, at 300 K": {"pure": 337, "with_defects": 97.5}, "at 200 K": {"pure": 395, "with_defects": 98.4}, "at 400 K": {"pure": 137, "with_defects": 55.9}, "at 600 K": {"pure": 80.8, "with_defects": 41.8}, "with boundaries that limit free paths to 20 nm, at 300 K": {"pure": 25.1, "with_defects": 15.1}, "with boundaries that limit free paths to 100 nm, at 300 K": {"pure": 66.8, "with_defects": 26.3}, "with boundaries that limit free paths to 1000 nm, at 300 K": {"pure": 143, "with_defects": 40.4}}, "below_which_half_of_the_heat_is_carried_by_relaxation_times_at_300_K": {"frequency_THz": {"pure": 5.0}, "free_path_nm": {"pure": 260}}, "mean_scattering_rates_of_phonons_at_300_K_per_ns": {"2 THz": {"by_the_defects": 3.7, "by_their_mass_alone": 0.69, "by_their_bonds_alone": 1.7, "in_the_pure_crystal": 5.8}, "3 THz": {"by_the_defects": 89, "by_their_mass_alone": 5.9, "by_their_bonds_alone": 23, "in_the_pure_crystal": 13}, "4 THz": {"by_the_defects": 150, "by_their_mass_alone": 20, "by_their_bonds_alone": 89, "in_the_pure_crystal": 17}, "6 THz": {"by_the_defects": 170, "by_their_mass_alone": 140, "by_their_bonds_alone": 190, "in_the_pure_crystal": 37}, "8 THz": {"by_the_defects": 240, "by_their_mass_alone": 88, "by_their_bonds_alone": 220, "in_the_pure_crystal": 52}, "12 THz": {"by_the_defects": 200, "by_their_mass_alone": 58, "by_their_bonds_alone": 190, "in_the_pure_crystal": 86}}}, "lowest_resonance": {"frequency_THz": 2.7}, "the_guest's_neighbours": [{"to": "1 N", "distance_Å": 2.34, "stretching_constant_eV_per_Å2": 6.4}, {"to": "2 N", "distance_Å": 2.47, "stretching_constant_eV_per_Å2": 3.1}, {"to": "1 N", "distance_Å": 2.51, "stretching_constant_eV_per_Å2": 3.0}, {"to": "1 N", "distance_Å": 4.04, "stretching_constant_eV_per_Å2": -0.4}], "Si's_neighbours_in_the_pure_crystal": [{"to": "4 N", "distance_Å": 1.73, "stretching_constant_eV_per_Å2": 15.8}], "principal_stiffnesses_against_moving_that_atom_alone_eV_per_Å2": {"Sr": [6.4, 11.1, 22.0], "Si in the pure crystal": [33.6, 36.5, 38.8]}}, "HSE06": {"mean_conductivity_at_300_K_without_free_carriers_W_per_m_K": {"pure": 207, "1e17 per cm³": 206, "1e18 per cm³": 198, "1e19 per cm³": 154, "1e20 per cm³": 69.0, "1e21 per cm³": 25.9}, "defects_per_cm3_that_lower_it_by": {"a tenth": 2.7e+18, "half": 3.7e+19}, "with_1e20_defects_per_cm3": {"fall_at_300_K_percent": 67, "added_thermal_resistivity_at_300_K_m_K_per_kW": 9.7, "conductivity_at_300_K_with_part_of_the_scattering_W_per_m_K": {"the change of mass alone": 109, "the change of the bonds alone": 81.2}, "other_conductivities_W_per_m_K": {"across c, at 300 K": {"pure": 143, "with_defects": 55.1}, "along c, at 300 K": {"pure": 336, "with_defects": 96.8}, "at 200 K": {"pure": 391, "with_defects": 97.4}, "at 400 K": {"pure": 137, "with_defects": 55.8}, "at 600 K": {"pure": 81.0, "with_defects": 41.9}, "with boundaries that limit free paths to 20 nm, at 300 K": {"pure": 25.3, "with_defects": 15.3}, "with boundaries that limit free paths to 100 nm, at 300 K": {"pure": 67.2, "with_defects": 26.4}, "with boundaries that limit free paths to 1000 nm, at 300 K": {"pure": 143, "with_defects": 40.4}}, "below_which_half_of_the_heat_is_carried_by_relaxation_times_at_300_K": {"frequency_THz": {"pure": 5.0}, "free_path_nm": {"pure": 260}}, "mean_scattering_rates_of_phonons_at_300_K_per_ns": {"2 THz": {"by_the_defects": 3.7, "by_their_mass_alone": 0.69, "by_their_bonds_alone": 1.7, "in_the_pure_crystal": 6.0}, "3 THz": {"by_the_defects": 86, "by_their_mass_alone": 5.9, "by_their_bonds_alone": 22, "in_the_pure_crystal": 13}, "4 THz": {"by_the_defects": 140, "by_their_mass_alone": 20, "by_their_bonds_alone": 90, "in_the_pure_crystal": 17}, "6 THz": {"by_the_defects": 170, "by_their_mass_alone": 140, "by_their_bonds_alone": 190, "in_the_pure_crystal": 37}, "8 THz": {"by_the_defects": 240, "by_their_mass_alone": 87, "by_their_bonds_alone": 220, "in_the_pure_crystal": 53}, "12 THz": {"by_the_defects": 200, "by_their_mass_alone": 58, "by_their_bonds_alone": 200, "in_the_pure_crystal": 86}}}, "lowest_resonance": {"frequency_THz": 2.7}, "the_guest's_neighbours": [{"to": "1 N", "distance_Å": 2.33, "stretching_constant_eV_per_Å2": 6.3}, {"to": "2 N", "distance_Å": 2.46, "stretching_constant_eV_per_Å2": 3.0}, {"to": "1 N", "distance_Å": 2.5, "stretching_constant_eV_per_Å2": 2.9}, {"to": "1 N", "distance_Å": 4.06, "stretching_constant_eV_per_Å2": -0.4}], "Si's_neighbours_in_the_pure_crystal": [{"to": "4 N", "distance_Å": 1.73, "stretching_constant_eV_per_Å2": 16.1}], "principal_stiffnesses_against_moving_that_atom_alone_eV_per_Å2": {"Sr": [6.4, 10.8, 21.7], "Si in the pure crystal": [33.9, 37.0, 39.3]}}, "PBEsol": {"mean_conductivity_at_300_K_without_free_carriers_W_per_m_K": {"pure": 165, "1e17 per cm³": 164, "1e18 per cm³": 159, "1e19 per cm³": 126, "1e20 per cm³": 57.9, "1e21 per cm³": 21.3}, "defects_per_cm3_that_lower_it_by": {"a tenth": 3.2e+18, "half": 4.3e+19}, "with_1e20_defects_per_cm3": {"fall_at_300_K_percent": 65, "added_thermal_resistivity_at_300_K_m_K_per_kW": 11, "conductivity_at_300_K_with_part_of_the_scattering_W_per_m_K": {"the change of mass alone": 91.8, "the change of the bonds alone": 66.8}, "other_conductivities_W_per_m_K": {"across c, at 300 K": {"pure": 113, "with_defects": 45.8}, "along c, at 300 K": {"pure": 267, "with_defects": 81.9}, "at 200 K": {"pure": 306, "with_defects": 79.5}, "at 400 K": {"pure": 110, "with_defects": 47.1}, "at 600 K": {"pure": 65.5, "with_defects": 35.4}, "with boundaries that limit free paths to 20 nm, at 300 K": {"pure": 23.3, "with_defects": 14.2}, "with boundaries that limit free paths to 100 nm, at 300 K": {"pure": 59.0, "with_defects": 24.1}, "with boundaries that limit free paths to 1000 nm, at 300 K": {"pure": 118, "with_defects": 36.2}}, "below_which_half_of_the_heat_is_carried_by_relaxation_times_at_300_K": {"frequency_THz": {"pure": 4.9}, "free_path_nm": {"pure": 210}}, "mean_scattering_rates_of_phonons_at_300_K_per_ns": {"2 THz": {"by_the_defects": 5.3, "by_their_mass_alone": 0.86, "by_their_bonds_alone": 2.5, "in_the_pure_crystal": 7.8}, "3 THz": {"by_the_defects": 56, "by_their_mass_alone": 6.7, "by_their_bonds_alone": 26, "in_the_pure_crystal": 17}, "4 THz": {"by_the_defects": 110, "by_their_mass_alone": 23, "by_their_bonds_alone": 130, "in_the_pure_crystal": 21}, "6 THz": {"by_the_defects": 190, "by_their_mass_alone": 130, "by_their_bonds_alone": 190, "in_the_pure_crystal": 45}, "8 THz": {"by_the_defects": 240, "by_their_mass_alone": 74, "by_their_bonds_alone": 230, "in_the_pure_crystal": 66}, "12 THz": {"by_the_defects": 200, "by_their_mass_alone": 54, "by_their_bonds_alone": 190, "in_the_pure_crystal": 110}}}, "lowest_resonance": {"frequency_THz": 2.6}, "the_guest's_neighbours": [{"to": "1 N", "distance_Å": 2.34, "stretching_constant_eV_per_Å2": 5.8}, {"to": "2 N", "distance_Å": 2.46, "stretching_constant_eV_per_Å2": 2.9}, {"to": "1 N", "distance_Å": 2.51, "stretching_constant_eV_per_Å2": 2.7}, {"to": "1 N", "distance_Å": 4.05, "stretching_constant_eV_per_Å2": -0.3}], "Si's_neighbours_in_the_pure_crystal": [{"to": "4 N", "distance_Å": 1.74, "stretching_constant_eV_per_Å2": 15.6}], "principal_stiffnesses_against_moving_that_atom_alone_eV_per_Å2": {"Sr": [6.1, 10.3, 20.0], "Si in the pure crystal": [31.8, 35.1, 37.2]}}}, "agreement": "At 300 K, 1e20 of these defects per cm³ lower the mean conductivity by 67% in r²SCAN, 67% in HSE06 and 65% in PBEsol. So the methods agree closely on the added resistivity, whose largest value is 1.17 times the smallest. Beside that of the Si that it replaces, the guest's mean stiffness is 64% lower in r²SCAN, 65% lower in HSE06 and 65% lower in PBEsol. In every method the change of the bonds alone scatters more than that of mass. The lowest resonance is at 2.7 THz in r²SCAN, 2.7 THz in HSE06 and 2.6 THz in PBEsol.", "structure": {"host": {"cell_in_Å": {"r²SCAN": {"a": 7.605, "c": 2.906}, "HSE06": {"a": 7.598, "c": 2.902}, "PBEsol": {"a": 7.626, "c": 2.911}}, "sites_in_r²SCAN": [["Si", "6h", 0.1754, 0.406, 0.25], ["N", "2c", 0.3333, 0.6667, 0.25], ["N", "6h", 0.3303, 0.299, 0.25]], "starting_structure": "a measured one from the Crystallography Open Database"}, "the_guest's_place_in_r²SCAN_as_fractions_of_the_cell": [0.028, 0.068, 0.25], "nearby_atoms_in_r²SCAN_in_Å_from_the_guest_with_x_along_a_and_y_in_the_plane_of_a_and_b": [["Sr", 0.0, 0.0, 0.0], ["N", 1.69, 1.61, 0.0], ["N", -1.06, 1.56, 1.59], ["N", -1.05, 1.56, -1.59], ["N", -2.49, -0.26, 0.0], ["N", 1.07, -2.59, 0.0], ["N", 2.43, -0.64, 1.45], ["N", 2.43, -0.64, -1.45], ["Si", -2.46, 0.73, 1.5], ["Si", -2.46, 0.73, -1.51], ["Si", 2.36, 1.16, 1.43], ["Si", -2.25, -1.98, 0.0], ["Si", 2.36, 1.16, -1.43], ["Si", 2.54, -1.6, 0.0], ["N", -1.31, -2.36, 1.44], ["N", -1.31, -2.36, -1.44]]}, "notes": {"on all the methods": ["These values are for this defect alone, spread at random, with no clusters or precipitates. The higher concentrations may be far more than the crystal can dissolve.", "A charged defect comes with free carriers or with other defects that balance its charge, and their own scattering is left out, as is any heat that carriers conduct. For a shallow dopant, the free carriers can scatter more than the dopant does.", "The charge's pull on the ions is included only within the supercell. In 16 tests in r²SCAN, carrying it on to 11 Å by Coulomb's law typically raised the added resistivity by about 10% (from −4 to +21%), so it's probably a little low here, unless other charges screen that pull. The rates at the lowest frequencies typically rose by half, and at most nearly threefold, while some others fell. In 56 more tests it moved the lowest resonance by over 10% in about a tenth, and at most by a factor of two.", "In r²SCAN the guest has moved 2.2 Å off the site of the Si that it replaces, so it isn't a plain substitution, and is more like an interstitial beside a vacancy.", "In r²SCAN the defect has less symmetry in the small supercell than in the large one. So where HSE06 and PBEsol split neighbours or stiffnesses that are alike in r²SCAN, that's probably their small supercell's doing.", "Spin–orbit coupling is left out.", "In r²SCAN, the added resistivity at 1e20 per cm³ changes by 1.5% without the finest mesh of wavevectors, by relaxation times, and by 0.19% if the second neighbours' own force constants come from the strain alone.", "Our conductivity of pure β-Si3N4 is about twice the measured one in r²SCAN and HSE06, and 1.5 times in PBEsol. Li and others (1999) found 69 W/(m K) across c and 180 along it, in single grains of a ceramic, and Tatsumi, Togo and Tanaka (arXiv:1612.08480), who quote that, calculated nearly the same. We haven't explained the gap, though fresh force constants in PBEsol gave our own value again within 5%. So our conductivities, and the shares by which defects lower them, may be much too high.", "The pure crystal's own force constants and scattering rates were calculated once beforehand, in 600 core-hours, which the runs below leave out.", "VASP prints its BRMIX warning once in a charged cell's first, rough run, since that starts from neutral atoms' density. That one is harmless."]}, "run_times": ["r²SCAN relaxation in VASP (84 atoms): 665 s on 16 vCPUs (AMD EPYC).", "r²SCAN force constants in VASP, 4 runs (84 atoms): 790 to 2,425 s each on 16 vCPUs (AMD EPYC).", "the change in the force constants, and the supercell's stability, 4 runs: 1 to 2 s each on 4 vCPUs (AMD EPYC, Intel Xeon).", "r²SCAN relaxation in VASP (210 atoms): 1,070 s on 32 vCPUs (AMD EPYC).", "r²SCAN force constants in VASP, 4 runs (210 atoms): 951 to 1,823 s each on 32 vCPUs (AMD EPYC, Intel Xeon).", "the T-matrix, and the Boltzmann equation in phono3py, 3 runs: 153 to 187 s each on 16 vCPUs (AMD EPYC, Intel Xeon).", "the scattering's phase shifts, for any resonances, 3 runs: 72 to 77 s each on 16 vCPUs (AMD EPYC, Intel Xeon).", "HSE06 relaxation in VASP (84 atoms): 524 s on 16 vCPUs (Intel Xeon).", "HSE06 force constants in VASP, 3 runs (84 atoms): 1,053 to 2,898 s each on 16 vCPUs (AMD EPYC).", "PBEsol relaxation in VASP (84 atoms): 304 s on 16 vCPUs (AMD EPYC).", "PBEsol force constants in VASP (84 atoms): 667 s on 16 vCPUs (Intel Xeon)."]}